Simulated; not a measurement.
{"formula": "Ba3BiI3", "space_group": "Pm-3m", "property": "relaxed structure and formation energy", "method": {"name": "r²SCAN+rVV10", "program": "our DFT code"}, "notes": ["A learned potential took the relaxation's first steps, and DFT finished it. No distortion of lower symmetry was looked for, except any that an order of spins or orbitals brings, so the crystal may be unstable against one.", "The values with spin–orbit coupling rest on a further run, with no atom moved. All the others leave it out. In our tests on six compounds, our DFT code and VASP differed by 0.01 eV per atom on average in the coupling's effect on the formation energy.", "The hull is built from a list of measured and predicted phases of these elements, in the same method. Most of those were relaxed by a learned potential and then loosely by DFT, which in a few left the potential's cell as it was.", "Without spin–orbit coupling, which lowers free atoms of Tl, Pb, Bi and Po, the cohesive energy is too high.", "The formation energy is relative to bcc Ba, rhombohedral Bi and solid I₂.", "Our list of phases has no other structure of this formula, so none was compared.", "Its two gaps alone don't show whether spin–orbit coupling has inverted the bands.", "Without spin–orbit coupling, the gap in r²SCAN+rVV10 of a compound of Pb, Bi or Po can be far wider than the real one, as it is in PbTe and Bi₂Te₃.", "With spin–orbit coupling a gap in r²SCAN+rVV10 is usually too narrow, unless the bands are inverted, so it needn't be nearer the real one than the gap without."], "structure": {"cell": {"a": 7.013}, "sites": [["Ba", "3c", 0, 0.5, 0.5], ["Bi", "1b", 0.5, 0.5, 0.5], ["I", "3d", 0.5, 0, 0]], "relaxed_in": "r²SCAN+rVV10", "before_relaxation": {"source": "a calculated one from the Alexandria database", "space_group": "Pm-3m", "cell": {"a": 7.107}, "sites": [["Ba", "3c", 0, 0.5, 0.5], ["Bi", "1b", 0.5, 0.5, 0.5], ["I", "3d", 0.5, 0, 0]]}}, "values": {"formation_energy_eV_per_atom": -1.779, "energy_above_hull_meV_per_atom": 22, "cohesive_energy_eV_per_atom": 3.72, "band_gap_eV": 0.99, "gap_is_direct": true, "least_direct_gap_eV": 0.99, "density_g_per_cm3": 4.82, "volume_Å3_per_atom": 49.27, "magnetic_order": "none", "formation_energy_with_spin_orbit_eV_per_atom": -1.763, "band_gap_with_spin_orbit_eV": 0.54, "least_direct_gap_with_spin_orbit_eV": 0.54, "dimensions_of_bonding": 3, "is_polar": false, "nearest_neighbours_Å": {"Ba–Bi": 3.51, "Ba–I": 3.51}, "neighbours": {"Ba": "2 Bi at 3.51 Å and 4 I at 3.51 Å", "Bi": "6 Ba at 3.51 Å [octahedron]", "I": "4 Ba at 3.51 Å"}, "lowest_mixture_of_other_formulas": [{"formula": "Ba2BiI", "space_group": "R-3m", "share_of_atoms": 0.571, "formation_energy_eV_per_atom": -1.581, "structure_is_from": "OQMD"}, {"formula": "BaI2", "space_group": "Pnma", "share_of_atoms": 0.429, "formation_energy_eV_per_atom": -2.096, "structure_is_from": "the Materials Project"}], "energy_above_that_mixture_meV_per_atom": 22}, "notes_on_the_results": {"notes": ["Through its 4 I, Ba shares corners with 12 Ba (Ba–I–Ba 90 to 180°). That count leaves out Bi.", "The relaxed crystal is itself among the listed phases, one from Alexandria.", "No moments survive from a start with parallel spins.", "The band gap is direct, at Γ."], "on_the_method": {"known_error": "On compounds with a large volume per atom in our tests, it missed measured formation enthalpies by 0.06 eV per atom and volumes by 1.7% on average. Its competing phases and elements may have used any of our builds. Put on one zero, their energies agreed within 0.13 meV per atom in nine of ten, but about one magnetic run in fifty ended in another state."}}, "run_times": {"relaxation_and_ground_state": ["The learned potential PET-MAD, first guess at the structure, which DFT may not use (7 atoms): 11 s on 4 vCPUs (AMD EPYC).", "Our DFT code, r²SCAN+rVV10 single point, 2 runs (7 atoms, 32 k-points): 5 s and 10 s (spin-polarised) on 4 vCPUs (AMD EPYC).", "Our DFT code, r²SCAN+rVV10 relaxation, 3 runs (7 atoms): from 8 s (54 k-points, 2 steps) to 9 s (108 k-points, 3 steps) on 4 vCPUs (AMD EPYC), summing to 26 s.", "Our DFT code, r²SCAN+rVV10 single point with band energies, 2 runs (7 atoms, 108 k-points): 6 s (bands at 2 k-points) and 11 s (bands at 36 k-points) on 4 vCPUs (AMD EPYC).", "Our DFT code, r²SCAN+rVV10+SOC single point with band energies, 2 runs (7 atoms, 32 k-points): 10 s (bands at 7 k-points) and 11 s (with a search for the band edges over many further k-points) on 16 vCPUs (AMD EPYC).", "Together these used 10 vCPU-minutes."]}}